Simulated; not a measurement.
{"formula": "Sc5Zr3N8", "space_group": "R-3m", "property": "plasma frequency and Fermi velocity", "method": {"name": "r²SCAN", "program": "The DFT code and BoltzTraP2 26.3.1", "known_error": "In our tests on 28 metals, its plasma frequencies missed the measured ones by 13% in the median and were mostly too high, most of all in the magnets Fe and FeSn, at 1.7 and 2.6 times the measured."}, "notes": ["BoltzTraP2 interpolated the bands from 781 irreducible k-points. The sums over the Fermi surface are at 300 K, without spin–orbit coupling. The plasma frequency is Drude's, unscreened. All electrons are taken to have one mean free path λ, which isn't calculated. Correlations that make electrons heavier are left out."], "values": {"plasma_frequency_eV": 5.99, "rms_fermi_velocity_1e5_m_per_s": 9.19, "resistivity_times_mean_free_path_1e-16_ohm_m2": 12.7, "lowest_plasma_frequency_eV": 5.95, "highest_plasma_frequency_eV": 6.01, "resistivity_times_mean_free_path_along_best_axis_1e-16_ohm_m2": 12.7, "resistivity_times_mean_free_path_along_worst_axis_1e-16_ohm_m2": 12.8}, "structure": {"cell": {"a": 6.407, "c": 15.688}, "sites": [["Sc", "3a", 0, 0, 0], ["Sc", "3b", 0, 0, 0.5], ["Sc", "9d", 0.5, 0, 0.5], ["Zr", "9e", 0.5, 0, 0], ["N", "6c", 0, 0, 0.25], ["N", "18h", 0.1663, 0.8337, 0.5837]], "relaxed_in": "r²SCAN", "starting_structure": "a calculated one from the Alexandria database"}, "ground_state": {"method": "r²SCAN", "program": "dft", "energy_above_hull_meV_per_atom": 3, "magnetic_order": "none"}, "notes_on_the_results": {"notes": ["The plasma frequency is 6.01 eV in the ab plane and 5.95 along c, with a root mean square of 5.99.", "The resistivity times λ is 12.7 × 10⁻¹⁶ Ω m² in the ab plane and 12.8 along c, with a harmonic mean of 12.7."]}, "run_times": {"this_property": ["r²SCAN single point with band energies, 7 runs (16 atoms, 6×6×6 k-mesh): from 8 s (bands at 49 k-points) to 19 s (bands at 344 k-points) on 16 vCPUs (AMD EPYC), summing to 95 s.", "BoltzTraP2, band interpolation and Boltzmann transport, 4 runs (16 atoms, 4 bands): from 7 s (49 irreducible k-points) to 9 s (781 irreducible k-points) on 4 vCPUs (Intel Xeon), summing to 32 s.", "Together these used 27 vCPU-minutes."]}}